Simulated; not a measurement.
{"formula": "BaGeTeO6", "space_group": "P312", "property": "band gap", "method": {"name": "HSE06, without phonons or spin–orbit coupling, but for the values that name the coupling", "program": "dft"}, "notes": ["HSE06's band edges were sought on its k-mesh, at points where the ground state's bands lie at or near their edges, and where its own levels pointed to a narrower gap. So a place that symmetry doesn't fix is usually taken from those bands, and is only rough.", "The change that spin–orbit coupling makes to the gap is from HSE06 made self-consistent with it.", "Coordinates of k are in the reciprocal axes of the conventional cell."], "structure": {"cell": {"a": 5.11, "c": 5.848}, "sites": [["Ba", "1a", 0, 0, 0], ["Ge", "1d", "1/3", "2/3", 0.5], ["Te", "1f", "2/3", "1/3", 0.5], ["O", "6l", 0.0039, 0.3885, 0.6856]], "relaxed_in": "r²SCAN", "starting_structure": "a calculated one, made by putting other elements into a structure from the Materials Project or the Crystallography Open Database and relaxing it with the learned potential PET-OMat"}, "values": {"band_gap_eV": 5.03, "gap_type": "indirect", "valence_top_at": "near k = (0.21, 0.04, 0.05)", "conduction_bottom_at": "Γ", "least_direct_gap_eV": 5.19, "least_direct_gap_at": "Γ", "band_gap_with_spin_orbit_eV": 5.02, "least_direct_gap_with_spin_orbit_eV": 5.17}, "ground_state": {"method": "r²SCAN", "program": "dft", "energy_above_hull_meV_per_atom": 0, "band_gap_eV": 3.93, "band_gap_with_spin_orbit_eV": 3.93, "magnetic_order": "none"}, "notes_on_the_results": {"on_the_method": {"known_error": "In our tests on crystals other than halides to which it gave 4 to 6 eV, HSE06 missed 14 measured band gaps by 0.4 eV on average, nearly always too narrow, and 28 edges of absorption by as much, either way."}}, "run_times": {"this_property": ["HSE06 single point with band energies, 2 runs (9 atoms, bands at 1 k-point): 12 s (48 k-points) and 18 s (4×4×4 k-mesh) on 16 vCPUs (AMD EPYC).", "HSE06+SOC single point with band energies (9 atoms, 48 k-points, bands at 1 k-point): 1.8 min on 16 vCPUs (AMD EPYC).", "Together these used 37 vCPU-minutes."]}}